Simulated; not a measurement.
{"formula": "La5Ga2Ge", "space_group": "I4/mcm", "property": "plasma frequency and Fermi velocity", "method": {"name": "r²SCAN", "program": "The DFT code and BoltzTraP2 26.3.1", "known_error": "In our tests on 28 metals, its plasma frequencies missed the measured ones by 13% in the median and were mostly too high, most of all in the magnets Fe and FeSn, at 1.7 and 2.6 times the measured."}, "notes": ["BoltzTraP2 interpolated the bands from 834 irreducible k-points. The sums over the Fermi surface are at 300 K, without spin–orbit coupling. The plasma frequency is Drude's, unscreened. All electrons are taken to have one mean free path λ, which isn't calculated. Correlations that make electrons heavier are left out.", "These are the figures of the magnetic order that is given, and can change much with that order.", "The remaining notes are on the crystal's structure and ground state.", "r²SCAN can give a metal moments that are too large, or that the real one lacks, and can choose the wrong order."], "structure": {"cell": {"a": 8.331, "c": 13.587}, "sites": [["La", "4c", 0, 0, 0], ["La", "16l", 0.1731, 0.6731, 0.1499], ["Ga", "8h", 0.3808, 0.8808, 0], ["Ge", "4a", 0, 0, 0.25]], "relaxed_in": "r²SCAN", "starting_structure": "a calculated one from the Alexandria database"}, "values": {"plasma_frequency_eV": 1.76, "rms_fermi_velocity_1e5_m_per_s": 2.24, "resistivity_times_mean_free_path_1e-16_ohm_m2": 38.2, "lowest_plasma_frequency_eV": 1.67, "highest_plasma_frequency_eV": 1.92, "resistivity_times_mean_free_path_along_best_axis_1e-16_ohm_m2": 33.1, "resistivity_times_mean_free_path_along_worst_axis_1e-16_ohm_m2": 41.4, "spin_polarisation_of_current_percent": -10}, "ground_state": {"method": "r²SCAN", "program": "dft", "energy_above_hull_meV_per_atom": 19, "magnetic_order": "ferromagnetic"}, "notes_on_the_results": {"notes": ["The plasma frequency is 1.67 eV in the ab plane and 1.92 along c, with a root mean square of 1.76.", "The resistivity times λ is 41.4 × 10⁻¹⁶ Ω m² in the ab plane and 33.1 along c, with a harmonic mean of 38.2.", "The mean plasma frequency is 1.18 eV for the majority spin and 1.30 eV for the minority spin, which add in squares. In these sums the two spins have 0.29 and 0.40 states per eV and atom, with root-mean-square velocities of 2.32 and 2.18 × 10⁵ m/s. With one relaxation time, the current's spin polarisation is 10%, in favour of the minority spin."]}, "run_times": {"this_property": ["r²SCAN single point with band energies, 10 runs (16 atoms, 200 k-points, spin-polarised): from 43 s (bands at 50 k-points) to 3.0 min (bands at 320 k-points) on 16 vCPUs (AMD EPYC), summing to 20 min.", "BoltzTraP2, band interpolation and Boltzmann transport, 5 runs (16 atoms): from 5 s (22 bands, 27 irreducible k-points) to 13 s (24 bands, 834 irreducible k-points) on 4 vCPUs (AMD EPYC), summing to 35 s.", "Together these used 5.3 vCPU-hours."]}}